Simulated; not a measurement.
{"formula": "KMo3O9", "space_group": "C2/m", "property": "relaxed structure and ground state", "method": {"name": "r²SCANh", "program": "dft", "in_general": "The crystal is relaxed with density functional theory in a plane-wave PAW code, using r²SCANh, a hybrid of r²SCAN with a tenth of exact exchange, with spin. DFT starts from a learned potential's guess (PET-MAD or PET-OMat) where that lies near the starting structure, and from the starting structure too where the guess goes far. A few collinear magnetic orders are tried wherever a moment survives, and the relaxation keeps the starting symmetry unless such an order lowers it. All this is at 0 K, for perfectly ordered crystals, without zero-point energy, spin–orbit coupling, a Hubbard U or long-range dispersion forces. Here r²SCAN relaxes each crystal first and searches its magnetic orders. r²SCANh then relaxes it again on a coarser k-mesh, and its energy is corrected to the usual mesh by the change that r²SCAN shows between the two. That leaves an error of about 2 meV per atom in an insulator, and up to 20 in a metal. Where both functionals give a crystal no moments and a gap of over 0.15 eV, and r²SCAN shows that the coarser mesh displaces its structure, that is corrected in the same way."}, "values": {"volume_Å3_per_atom": 13.7, "density_g_per_cm3": 4.39, "formation_energy_eV_per_atom": -2.12, "band_gap_eV": 1.13, "least_direct_gap_eV": 1.16, "magnetic_order": "none"}, "structure": {"cell": {"a": 14.64, "b": 7.637, "c": 6.381, "beta": 92.64}, "sites": [["K", "4i", 0.1909, 0, 0.8369], ["Mo", "4i", 0.3773, 0, 0.3618], ["Mo", "8j", 0.0596, 0.2398, 0.2662], ["O", "4g", 0, 0.2412, 0], ["O", "4i", 0.0379, 0, 0.2949], ["O", "4i", 0.2772, 0, 0.4839], ["O", "4i", 0.3487, 0, 0.1021], ["O", "4i", 0.4613, 0, 0.6943], ["O", "8j", 0.0823, 0.2632, 0.5865], ["O", "8j", 0.1686, 0.2367, 0.1993]], "relaxed_in": "r²SCANh", "starting_structure": "a measured one from the Crystallography Open Database", "before_relaxation": {"space_group": "C2/m", "cell": {"a": 14.299, "b": 7.737, "c": 6.394, "beta": 92.62}, "sites": [["K", "4i", 0.183, 0, 0.8351], ["Mo", "4i", 0.377, 0, 0.3594], ["Mo", "8j", 0.0601, 0.2396, 0.269], ["O", "4g", 0, 0.2415, 0], ["O", "4i", 0.0401, 0, 0.2951], ["O", "4i", 0.2739, 0, 0.4824], ["O", "4i", 0.3473, 0, 0.0967], ["O", "4i", 0.4615, 0, 0.6897], ["O", "8j", 0.0835, 0.2622, 0.5911], ["O", "8j", 0.1726, 0.2412, 0.2037]]}}, "measured": ["Measured at an unlisted temperature: a = 14.299 Å, b = 7.737 Å, c = 6.394 Å and β = 92.62° (Zeitschrift für Naturforschung B 32, 365, 1977; COD 7221173). The relaxed volume is 0.8% larger. In the measured cell, the relaxed fractional coordinates put every atom within 0.12 Å of its measured place."], "notes_on_the_results": {"notes": ["Relaxed KMo₃O₉: space group C2/m, 26 atoms in the primitive cell, 13.70 Å³ per atom, 4.39 g/cm³", "Neighbours: K has 9 O (8 at 2.63 to 2.98 and 1 at 3.42 Å) [2 more O at 3.54 Å]. Mo1 has 6 O (2 at 1.69, 2 at 1.93 and 2 at 2.40 to 2.41 Å, the nearest two 106° apart) [MoO₆ octahedron, uneven bonds, angles 70 to 106°]. Mo2 has 6 O (5 at 1.67 to 2.06 and 1 at 2.33 Å) [MoO₆ octahedron, uneven bonds, angles 72 to 101°]. O1 has 2 Mo at 1.87 Å (179° apart). O2 has 2 Mo at 1.87 Å (157° apart) and 1 K at 3.42 Å. O3 and O4 have 1 Mo at 1.69 Å and 1 K at 2.63 to 2.80 Å. O5 has 4 Mo (2 at 2.03, 1 at 2.40 and 1 at 2.41 Å, the nearest two 157° apart). O6 has 3 Mo (1 at 1.93, 1 at 2.06 and 1 at 2.33 Å, the nearest two 107° apart) and 1 K at 2.98 Å. O7 has 1 Mo at 1.67 Å and 2 K at 2.89 and 2.97 Å. The shortest Mo–Mo distance is 3.20 Å and K–Mo 3.88 Å.", "Formation energy: −2.120 eV per atom, from bcc K (space group Im-3m), bcc Mo (space group Im-3m) and O₂ molecules.", "Magnetism: no moments. No lower state with moments came from a search in r²SCAN, or from a start with high spins in r²SCANh.", "r²SCAN had relaxed the crystal to 13.74 Å³ per atom.", "Band gap (r²SCANh): 1.13 eV, indirect, from the zone-boundary point k = (0.5, 0.5, 0) to a point near k = (0, 0.5, 0.3). The least direct gap is 1.16 eV, at the zone-boundary point k = (0.5, 0.5, 0). On this structure r²SCAN's gap is 0.77 eV, and its least direct gap is 0.79 eV. Here k is in the reciprocal axes of the conventional cell."]}, "run_times": {"this_calculation": ["The learned potential PET-MAD, first guess at the structure, which DFT may not use (26 atoms): 11 s on 4 vCPUs (Intel Xeon).", "r²SCAN single point, 3 runs (26 atoms): from 8 s (128 k-points) to 11 s (30 k-points, spin-polarised) on 16 vCPUs, summing to 28 s.", "r²SCAN single point, 3 runs (26 atoms): from 8 s (24 k-points, light settings) to 22 s (24 k-points, spin-polarised, light settings) on 4 vCPUs (AMD EPYC), summing to 42 s.", "r²SCAN relaxation (26 atoms, 30 k-points, 7 steps): 12 s on 16 vCPUs (AMD EPYC).", "r²SCANh single point, 3 runs (26 atoms): from 37 s (48 k-points) to 87 s (30 k-points, spin-polarised) on 16 vCPUs, summing to 3.5 min.", "r²SCANh single point, 3 runs (26 atoms): from 2.4 min (48 k-points) to 11 min (30 k-points, spin-polarised) on 16 vCPUs (AMD EPYC), summing to 17 min.", "PBEsol+U single point (26 atoms, 9 k-points, spin-polarised): 11 s on 4 vCPUs (AMD EPYC).", "PBEsol+U search for the lowest filling of the orbitals (26 atoms, 9 k-points, spin-polarised, light settings): 3.6 min on 4 vCPUs (AMD EPYC).", "PBEsol+U single point (26 atoms, 9 k-points, spin-polarised): 8 s on 4 vCPUs (AMD EPYC).", "r²SCANh relaxation (26 atoms, 30 k-points, 7 steps): 77 s on 16 vCPUs (AMD EPYC).", "r²SCAN single point with band energies, 2 runs (26 atoms, 75 k-points): 15 s (bands at 117 k-points) and 22 s (bands at 53 k-points) on 16 vCPUs.", "r²SCANh single point with band energies (26 atoms, 48 k-points, bands at 3 k-points): 47 s on 16 vCPUs (AMD EPYC).", "Together these used 6.7 vCPU-hours."]}}